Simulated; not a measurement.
{"formula": "Pd12Pt3Ag", "space_group": "P4/mmm", "property": "electric field gradients and quadrupole couplings", "method": {"name": "r²SCAN", "program": "dft", "known_error": "In our tests on 74 crystals, none a known magnet or with a U, 83 quadrupole couplings lay typically 10% from the measured ones, but small ones can be far off, and in four salts with nearly degenerate d orbitals Fe's Mössbauer splittings were mostly 1.6 to 3 times too large."}, "notes": ["Spin–orbit coupling is left out, which can move the gradients at and beside Pt. In our tests it moved some heavy elements' by next to nothing, and Bi's in Bi₂Se₃ by over half.", "The gradients are those of the magnetic state, whose order, uneven filling of the orbitals or slight distortion can give a site a gradient or an asymmetry that the structure's symmetry forbids.", "The remaining notes are on the crystal's structure and ground state.", "The magnetic orders were compared without spin–orbit coupling, which is strong on Pt, and can change which is lowest."], "caution": "Some of these results are doubtful; see the notes after them.", "structure": {"cell": {"a": 3.923, "c": 15.728}, "sites": [["Pd", "1a", 0, 0, 0], ["Pd", "1b", 0, 0, 0.5], ["Pd", "2g", 0, 0, 0.2488], ["Pd", "4i", 0, 0.5, 0.1245], ["Pd", "4i", 0, 0.5, 0.3725], ["Pt", "1c", 0.5, 0.5, 0], ["Pt", "2h", 0.5, 0.5, 0.2478], ["Ag", "1d", 0.5, 0.5, 0.5]], "relaxed_in": "r²SCAN", "starting_structure": "a calculated one from the Alexandria database"}, "values": {"sites": null}, "ground_state": {"method": "r²SCAN", "program": "dft", "energy_above_hull_meV_per_atom": 13, "magnetic_order": "ferromagnetic", "kind_of_order_is_decided_in_this_method": false}, "notes_on_the_results": {"notes": ["The gradients are for atoms at rest. Vzz is the tensor's principal value of largest size, in 10²¹ V/m², and η its asymmetry. A site's number counts its element's sites in the structure's order. None is given as a value, since a gradient at Pt didn't settle.", "The gradient at Pt1 didn't settle, since its Vzz of about −0.36 changes by 0.09 on a coarser mesh of k-points.", "At Pt2, Vzz = +0.50 along c and η = 0. A coarser mesh of k-points changes it by 10%.", "By Löwdin's projections, Pt2's d orbitals hold 8.97 electrons, and dxy + dx²−y² − (dxz + dyz)/2 − dz² is +0.01, with z along the axis of Vzz. These counts move charge from anions to cations, so they compare only between sites with like neighbours, and to about 0.03 electron. A positive imbalance makes Vzz more positive, but uneven p orbitals, which aren't counted, often outweigh it.", "Vzz at other sites: Pd1 −1.60, Pd2 +2.30, Pd3 −1.10, Pd4 −1.42, Pd5 −0.53, Ag +1.10.", "At another element's site that isn't called unsure, a coarser mesh of k-points may change the gradient by up to a quarter, or by 0.04 × 10²¹ V/m² where it is small.", "The remaining notes are on the crystal's structure and ground state.", "The magnetic order is undecided, since the lowest states are too close to rank with confidence. DFT often gives a metal weak moments that the real one lacks, so this one's may not be real.", "Spin–orbit coupling takes the ground state's largest spin moment from 0.44 to 0.30 μB."]}, "run_times": {"this_property": ["r²SCAN single point with electric field gradients, 2 runs (16 atoms, spin-polarised, 800 eV cutoff): 3.0 min (392 k-points) and 6.9 min (768 k-points) on 16 vCPUs (Intel Xeon).", "r²SCAN single point (16 atoms, 1,152 k-points, spin-polarised): 3.1 min on 16 vCPUs (Intel Xeon).", "Together these used 3.4 vCPU-hours."]}}